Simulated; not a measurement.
{"formula": "KNiAl2(PO4)3·2H2O", "space_group": "C2/c", "property": "effective masses", "method": {"name": "r²SCAN+U without spin–orbit coupling or phonons, as the bare bands' conductivity masses, averaged over each edge's carriers at 300 K", "program": "The DFT code and BoltzTraP2 26.3.1"}, "notes": ["A carrier's mass is the harmonic mean over directions.", "The distance to the next band is the least at one k-point, among the states within 0.1 eV of the edge.", "A density-of-states mass is that of one band with both spins which would hold as many carriers.", "The moments are held in their order, which a real crystal may have lost at 300 K. Another order, even of nearly the same energy, can halve or double a heavy mass.", "Values are capped at 50 mₑ. A heavier mass is only rough, and the interpolation's noise can make it far too light.", "These masses can depend strongly on the U, and with the same U two codes differed by a quarter in one of our tests. Real carriers in such a crystal may hop as small polarons, which are left out.", "Coordinates of k are in the reciprocal axes of the conventional cell.", "The remaining notes are on the crystal's structure and ground state.", "In our tests on oxides of divalent Mn or Ni, the gap in r²SCAN with a U was mostly too narrow, by up to 1.8 eV.", "r²SCAN+U can choose the wrong magnetic order, or give one to a crystal that really has none."], "caution": "Some of these results are doubtful; see the notes after them.", "values": {"electron_mass_mₑ": "over 50", "electron_masses_by_direction_mₑ": {"at 3° from [10−1]": "over 50", "at 20° from [101]": "over 50", "along b": "over 50"}, "electron_density_of_states_mass_mₑ": 23, "effective_density_of_conduction_states_at_300_K_per_cm3": 2.9e+21, "conduction_bottom_at": "zone-boundary point k = (0.5, 0.5, −0.5)", "distance_to_the_next_conduction_band_of_its_spin_eV": 0.0, "distance_to_the_conduction_bottom_of_the_other_spin_eV": 0.84, "hole_mass_mₑ": 10, "hole_masses_by_direction_mₑ": {"at 16° from a": 5.1, "along b": 12, "at 16° from the normal to the ab plane": 41}, "hole_density_of_states_mass_mₑ": 6.6, "effective_density_of_valence_states_at_300_K_per_cm3": 4.2e+20, "valence_top_at": "Γ", "distance_to_the_next_valence_band_of_its_spin_eV": 0.0, "distance_to_the_valence_top_of_the_other_spin_eV": 0.08}, "structure": {"cell": {"a": 13.067, "b": 10.074, "c": 8.709, "beta": 107.88}, "sites": [["K", "4e", 0, 0.1361, 0.25], ["Ni", "4e", 0, 0.7777, 0.25], ["Al", "8f", 0.1712, 0.4234, 0.5724], ["H", "8f", 0.1461, 0.2773, 0.0471], ["H", "8f", 0.1498, 0.127, 0.9985], ["P", "4e", 0, 0.5027, 0.25], ["P", "8f", 0.2086, 0.1247, 0.6751], ["O", "8f", 0.0621, 0.4121, 0.3876], ["O", "8f", 0.0727, 0.3996, 0.6946], ["O", "8f", 0.0963, 0.0957, 0.6822], ["O", "8f", 0.1026, 0.2038, 0.9878], ["O", "8f", 0.2052, 0.4171, 0.1655], ["O", "8f", 0.2257, 0.0462, 0.5332], ["O", "8f", 0.2323, 0.2723, 0.6574]], "relaxed_in": "r²SCAN+U (U = 2.4 eV on Ni)", "starting_structure": "a calculated one from the Materials Project"}, "ground_state": {"method": "r²SCAN+U", "program": "dft", "energy_above_hull_meV_per_atom": 0, "magnetic_order": "ferromagnetic", "kind_of_order_is_decided_in_this_method": false}, "notes_on_the_results": {"notes": ["Electrons, whose edge lies at the zone-boundary point k = (0.5, 0.5, −0.5): 220 mₑ at 3° from [10−1], 640 at 20° from [101] and 820 along b, with a harmonic mean of 410. Their density-of-states mass, that of one band with both spins which would hold as many carriers as all their valleys do, is 23.5 mₑ. At the edge's own wavevector, the next band of its spin lies 0.01 eV higher. Among the states within 0.1 eV of the edge, that vertical distance falls to zero. The other spin's edge lies about 0.84 eV higher.", "The remaining notes are on the crystal's structure and ground state.", "The magnetic order is undecided, since the lowest states are too close to rank with confidence."], "on_the_method": {"known_error": "We have no test on magnets or on bands as narrow as its electrons' and holes', whose masses depend strongly on the functional and the U, and whose real carriers often hop as small polarons."}}, "run_times": {"this_property": ["r²SCAN+U single point with band energies, 5 runs (50 atoms, 84 k-points, spin-polarised): from 56 s (bands at 33 k-points) to 4.3 min (bands at 320 k-points) on 16 vCPUs (AMD EPYC), summing to 14 min.", "BoltzTraP2, band interpolation and Boltzmann transport (50 atoms, 18 bands, 354 irreducible k-points): 6 s on 4 vCPUs (AMD EPYC).", "Together these used 3.7 vCPU-hours."]}}